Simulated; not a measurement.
{"formula": "BaSn3O4", "space_group": "P-62c", "property": "electronic permittivity and Born charges", "method": {"name": "HSE06 perturbation theory, with the ions held, on the structure from r²SCAN", "program": "dft", "known_error": "In our tests of HSE06 on 19 crystals without moments, the electronic permittivity was typically 2% from the measured one, and at worst 35% too low."}, "notes": ["The indices and the reflectance, at normal incidence, hold well below the gap and above the vibrations, and the polarisability is by Clausius and Mossotti's relation. A single permittivity is a mean over directions, and the single index and the reflectance follow from the mean electronic permittivity. The principal indices are listed lowest first, and the birefringence is their spread.", "Tensors have x along a and y in the plane of a and b, and a Born tensor is that of the atom at its site's listed position, with a row for each direction of the field. An element's sites are numbered in the structure's order.", "The structure's stability wasn't tested in HSE06.", "The values leave out spin–orbit coupling.", "The remaining notes are on the crystal's structure and ground state.", "The gap in r²SCAN is typically 20 to 30% too narrow, by our tests."], "values": {"electronic_permittivity": 5.28, "refractive_index": 2.3, "principal_refractive_indices": [2.272, 2.272, 2.352], "birefringence": 0.081, "reflectance_below_the_gap": 0.155, "electronic_polarisability_Å3_per_formula_unit": 21.9, "electronic_permittivity_tensor": [[5.16, 0, 0], [0, 5.16, 0], [0, 0, 5.53]], "born_charges_e": [{"site": "Ba", "mean": 2.86, "tensor": [[2.84, 0.02, 0], [-0.02, 2.84, 0], [0, 0, 2.91]]}, {"site": "Sn", "mean": 2.61, "tensor": [[2.54, 0.15, 0], [0.23, 2.43, 0], [0, 0, 2.85]]}, {"site": "O1", "mean": -2.75, "tensor": [[-3.41, 0.53, 0], [-0.53, -3.41, 0], [0, 0, -1.43]]}, {"site": "O2", "mean": -2.64, "tensor": [[-2.14, 0, 0], [0, -2.44, -0.94], [0, -1.29, -3.35]]}]}, "structure": {"cell": {"a": 7.706, "c": 6.069}, "sites": [["Ba", "2c", "1/3", "2/3", 0.25], ["Sn", "6h", 0.3464, 0.162, 0.25], ["O", "2d", "2/3", "1/3", 0.25], ["O", "6g", 0.3832, 0, 0]], "relaxed_in": "r²SCAN", "starting_structure": "a calculated one, made by putting other elements into a structure from the Materials Project or the Crystallography Open Database and relaxing it with the learned potential PET-OMat"}, "ground_state": {"method": "r²SCAN", "program": "dft", "energy_above_hull_meV_per_atom": 33, "magnetic_order": "none"}, "run_times": {"this_property": ["HSE06 single point (16 atoms, 3×3×3 k-mesh): 20 s on 16 vCPUs (AMD EPYC).", "HSE06 DFPT permittivity and Born charges with their ground state (16 atoms, 3×3×3 k-mesh, 6×6×6 k-mesh for the field's response in a reduced basis, 2×2×2 k-mesh for the exact exchange in that response): 18 min on 32 vCPUs (AMD EPYC).", "Together these used 9.5 vCPU-hours."]}}